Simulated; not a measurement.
{"formula": "InGeO3", "space_group": "C2/c", "property": "elastic stiffness", "method": {"name": "r²SCAN, from the stresses under strains of about 1% with the atoms relaxed, at 0 K", "program": "dft", "known_error": "In our tests of r²SCAN on semiconductors and insulators without moments, the bulk modulus was typically 6% from the measured one (167 crystals), and the shear modulus 4%, mostly too high (57)."}, "notes": ["The constants are the independent ones, in Voigt's notation, with x along a and y in the plane of a and b.", "The first three moduli are a polycrystal's, as Hill's means of Reuss's and Voigt's bounds, and they give the sound speeds and the Debye temperature. The hydrostatic bulk modulus is a single crystal's, in the limit of zero pressure. The minimum conductivity is Cahill's estimate of what vibrations alone would carry in the same solid fully disordered, at high temperature, and isn't the crystal's.", "An elastically stable crystal can still have unstable vibrations.", "The remaining notes are on the crystal's structure and ground state.", "The gap of an oxide of Zn, Cd, In or tetravalent Sn in r²SCAN is often half the real one."], "values": {"bulk_modulus_GPa": 98.1, "shear_modulus_GPa": 36.5, "young_modulus_GPa": 97.4, "poisson_ratio": 0.33, "elastically_stable": true, "elastic_constants_GPa": {"C11": 150, "C12": 81.8, "C13": 61.9, "C22": 155, "C23": 67.3, "C33": 165, "C44": 24.4, "C55": 32.7, "C66": 51.6, "C15": 10.0, "C25": -0.7, "C35": 11.1, "C46": -9.7}, "density_g_per_cm3": 5.66, "hydrostatic_bulk_modulus_GPa": 97.3, "bulk_modulus_bounds_GPa": [97.3, 99.0], "shear_modulus_bounds_GPa": [34.1, 38.9], "universal_anisotropy_index": 0.73, "bulk_over_shear_modulus": 2.69, "young_moduli_along_x_y_z_GPa": [99.1, 100.0, 126], "linear_compressibilities_along_x_y_z_per_TPa": [3.76, 2.88, 3.64], "longitudinal_sound_speed_km_per_s": 5.09, "transverse_sound_speed_km_per_s": 2.54, "mean_sound_speed_km_per_s": 2.85, "debye_temperature_K": 354, "minimum_lattice_thermal_conductivity_W_per_m_K": 0.98}, "structure": {"cell": {"a": 10.461, "b": 9.669, "c": 5.635, "beta": 104.34}, "sites": [["In", "4e", 0, 0.1067, 0.25], ["In", "4e", 0, 0.6884, 0.25], ["Ge", "8f", 0.2173, 0.4111, 0.3027], ["O", "8f", 0.1118, 0.0614, 0.6218], ["O", "8f", 0.1491, 0.491, 0.5289], ["O", "8f", 0.1563, 0.2464, 0.2383]], "relaxed_in": "r²SCAN", "starting_structure": "a calculated one from the Open Quantum Materials Database"}, "ground_state": {"method": "r²SCAN", "program": "dft", "energy_above_hull_meV_per_atom": 134, "magnetic_order": "none"}, "run_times": {"this_property": ["r²SCAN relaxation in a fixed cell for the elastic constants, 9 runs (20 atoms, 75 k-points): from 9 s (1 step) to 29 s (7 steps) on 16 vCPUs (AMD EPYC), summing to 2.9 min."]}}